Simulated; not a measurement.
{"formula": "Ta2Ni2Pt", "space_group": "P4/mbm", "property": "Bader charges", "method": {"name": "r²SCAN, with Bader's analysis of the density", "program": "our DFT code", "known_error": "In our tests on over 100 crystals, our DFT code's and VASP's mean charges of an element differed by 0.01 e in the median, and by about 0.3 e at most, in perchlorates, where our DFT code's match a calculation with all the electrons."}, "notes": ["A Bader charge is not an oxidation state: in a salt it's usually smaller, and in an alloy it also counts how the atoms share the space.", "Our own script averages the atoms' charges, and gives any maximum of the density on a bond between two like atoms of a non-metal or metalloid to those atoms.", "Electrons between the atoms, as in an electride, count as an atom's unless the density has a maximum there.", "The values leave out spin–orbit coupling."], "values": {"mean_charges_e": {"Ta": 1.51, "Ni": -0.89, "Pt": -1.24}, "mean_basin_volumes_Å3": {"Ta": 12.9, "Ni": 12.7, "Pt": 20.0}}, "structure": {"cell": {"a": 6.627, "c": 3.246}, "sites": [["Ta", "4g", 0.1738, 0.6738, 0], ["Ni", "4h", 0.3737, 0.8737, 0.5], ["Pt", "2b", 0, 0, 0.5]], "relaxed_in": "r²SCAN", "starting_structure": "a calculated one from the Alexandria database"}, "ground_state": {"method": "r²SCAN", "program": "our DFT code", "energy_above_hull_meV_per_atom": 23, "magnetic_order": "none"}, "run_times": {"this_property": ["Our DFT code, r²SCAN single point with Bader charges (10 atoms, 648 k-points): 43 s on 4 vCPUs (AMD EPYC)."]}}